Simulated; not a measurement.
{"formula": "C14H11LiO4", "space_group": "P-1", "property": "effective masses", "method": {"name": "r²SCAN+rVV10 without spin–orbit coupling or phonons, as the bare bands' conductivity masses, averaged over each edge's carriers at 300 K", "program": "The DFT code and BoltzTraP2 26.3.1", "known_error": "We have no test on bands as narrow as its holes', whose masses depend strongly on the functional, and whose real carriers often hop as small polarons, while in our tests the electrons' masses of 12 semiconductors were 8% off HSE06's."}, "notes": ["A carrier's mass is the harmonic mean over directions.", "The distance to the next band is the least at one k-point, among the states within 0.1 eV of the edge.", "Coordinates of k are in the reciprocal axes of the conventional cell.", "The remaining notes are on the crystal's structure and ground state.", "The gap in r²SCAN+rVV10 is typically 20 to 30% too narrow, by our tests."], "structure": {"cell": {"a": 5.359, "b": 8.265, "c": 13.14, "alpha": 95.68, "beta": 94.6, "gamma": 95.04}, "sites": [["Li", "2i", 0.2034, 0.0586, 0.0614], ["H", "2i", 0.0467, 0.1635, 0.6307], ["H", "2i", 0.0278, 0.444, 0.9216], ["H", "2i", 0.079, 0.2206, 0.2246], ["H", "2i", 0.1387, 0.3697, 0.3989], ["H", "2i", 0.1622, 0.7743, 0.2094], ["H", "2i", 0.185, 0.6673, 0.4798], ["H", "2i", 0.3712, -0.0054, 0.2929], ["H", "2i", 0.3631, 0.4583, 0.2624], ["H", "2i", 0.4161, 0.7665, 0.0404], ["H", "2i", 0.444, 0.3235, 0.6035], ["H", "2i", 0.4291, 0.1423, 0.4672], ["C", "2i", 0.0118, 0.2948, 0.7778], ["C", "2i", 0.0292, 0.7131, 0.6241], ["C", "2i", 0.0615, 0.7977, 0.7218], ["C", "2i", 0.1288, 0.2608, 0.6884], ["C", "2i", 0.1194, 0.4173, 0.8523], ["C", "2i", 0.2119, 0.7338, 0.5559], ["C", "2i", 0.278, 0.9035, 0.7519], ["C", "2i", 0.3164, 0.9948, 0.857], ["C", "2i", 0.3533, 0.3498, 0.6732], ["C", "2i", 0.3451, 0.5057, 0.8374], ["C", "2i", 0.4277, 0.8398, 0.5855], ["C", "2i", 0.4618, 0.4717, 0.7476], ["C", "2i", 0.461, 0.9234, 0.6832], ["C", "2i", 0.4616, 0.6394, 0.9138], ["O", "2i", 0.1379, 0.9928, 0.9135], ["O", "2i", 0.3388, 0.6643, 0.9958], ["O", "2i", 0.344, 0.2774, 0.0992], ["O", "2i", 0.4673, 0.931, 0.115]], "relaxed_in": "r²SCAN+rVV10", "starting_structure": "a measured one from the Crystallography Open Database"}, "values": {"electron_mass_mₑ": 2.3, "electron_masses_by_direction_mₑ": {"at 32° from the normal to the bc plane": 1.7, "at 17° from [1−1−1]": 1.8, "at 16° from [01−1]": 6.8}, "electron_density_of_states_mass_mₑ": 2.6, "effective_density_of_conduction_states_at_300_K_per_cm3": 1.1e+20, "conduction_bottom_at": "zone-boundary point k = (0.5, 0, 0)", "distance_to_the_next_conduction_band_eV": 0.02, "hole_mass_mₑ": 3.5, "hole_masses_by_direction_mₑ": {"at 4° from a": 1.6, "at 14° from the normal to the ac plane": 6.2, "at 14° from c": 12}, "hole_density_of_states_mass_mₑ": 7.1, "effective_density_of_valence_states_at_300_K_per_cm3": 4.7e+20, "valence_top_at": "near k = (−0.5, 0.27, 0.35)", "distance_to_the_next_valence_band_eV": 0.0}, "ground_state": {"method": "r²SCAN+rVV10", "program": "dft", "energy_above_hull_meV_per_atom": 153, "magnetic_order": "none"}, "notes_on_the_results": {"notes": ["The remaining notes are on the crystal's structure and ground state.", "Its volume ends 5% smaller than in the measured structure from which it began. The calculation leaves out thermal and zero-point expansion."]}, "run_times": {"this_property": ["r²SCAN+rVV10 single point with band energies, 6 runs (60 atoms, 18 k-points): from 8 s (bands at 1 k-point) to 64 s (bands at 320 k-points) on 16 vCPUs (AMD EPYC), summing to 4.5 min.", "BoltzTraP2, band interpolation and Boltzmann transport (60 atoms, 10 bands, 574 irreducible k-points): 10 s on 4 vCPUs (AMD EPYC).", "Together these used 72 vCPU-minutes."]}}